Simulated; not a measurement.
{"formula": "BaLaCrTiO6", "space_group": "F-43m", "property": "Bader charges", "method": {"name": "r²SCAN+U (U = 1 eV on Cr and 1.4 eV on Ti), with Bader's analysis of the density", "program": "our DFT code", "known_error": "In our tests on over 100 crystals, our DFT code's and VASP's mean charges of an element differed by 0.01 e in the median, and by about 0.3 e at most, in perchlorates, where our DFT code's match a calculation with all the electrons."}, "notes": ["A Bader charge is not an oxidation state: in a salt it's usually smaller, and in an alloy it also counts how the atoms share the space.", "Our own script averages the atoms' charges, and gives any maximum of the density on a bond between two like atoms of a non-metal or metalloid to those atoms.", "The remaining notes are on the crystal's structure and ground state.", "In our tests on oxides, the gap in r²SCAN with a U missed measured ones by 0.5 eV on average, and was about as often too wide as too narrow.", "r²SCAN+U can choose the wrong magnetic order, or give one to a crystal that really has none."], "structure": {"cell": {"a": 7.877}, "sites": [["Ba", "4a", 0, 0, 0], ["La", "4b", 0.5, 0.5, 0.5], ["Cr", "4c", 0.25, 0.25, 0.25], ["Ti", "4d", 0.75, 0.75, 0.75], ["O", "24g", 0.5016, 0.25, 0.25]], "relaxed_in": "r²SCAN+U (U = 1 eV on Cr and 1.4 eV on Ti)", "starting_structure": "a calculated one from the Materials Project"}, "values": {"mean_charges_e": {"Ba": 1.56, "La": 2.18, "Cr": 1.88, "Ti": 2.35, "O": -1.33}, "mean_basin_volumes_Å3": {"Ba": 19.4, "La": 18.3, "Cr": 7.3, "Ti": 6.6, "O": 11.8}}, "ground_state": {"method": "r²SCAN+U", "program": "our DFT code", "energy_above_hull_meV_per_atom": 37, "magnetic_order": "antiferromagnetic"}, "run_times": {"this_property": ["Our DFT code, r²SCAN+U single point with Bader charges (20 atoms, 216 k-points, spin-polarised): 45 s on 16 vCPUs (AMD EPYC)."]}}